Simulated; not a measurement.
{"material": "amorphous Si₅₁Ta₃₁Hf₁₈ oxide", "nominal_atomic_percent": {"Hf": 5.71, "O": 68.3, "Si": 16.16, "Ta": 9.83}, "how_its_cells_were_made": "The learned potential PET-MAD-S 1.6 cooled 6 melts of about 102 atoms (starting temperature 4200 to 4500 K) at 93 to 98 K/ps, with its pressure corrected to DFT's, to 45% of their starting temperature, and then to 300 K in a few ps. VASP, in r²SCAN+rVV10 without spin, then relaxed each glass's atoms and volume at 0 K. Springs kept the hot anions from pairing. So fast a quench leaves more disorder than a real glass has, and the composition may really crystallise or unmix.", "cell": "Number 4 of 6. One cell's values scatter about the glass's.", "atoms_in_the_cell": {"Hf": 6, "O": 71, "Si": 17, "Ta": 10}, "structure": {"method": "A learned potential's quench, last relaxed in r²SCAN+rVV10 by our DFT code.", "cubic_cell_side_angstrom": 11.155, "positions_angstrom": {"Hf": [[7.99, 8.95, 0.28], [1.99, 8.49, 10.43], [5.72, 4.81, 2.99], [1.21, 5.34, 10.51], [2.81, 3.33, 1.58], [8.08, 3.44, 0.96]], "O": [[10.31, 7.63, 7.7], [8.78, 7.63, 3.45], [7.72, 4.06, 6.7], [7.82, 8.65, 7.15], [6.63, 7.68, 0.96], [1.38, 5.67, 4.06], [5.51, 4.03, 5.17], [1.9, 5.1, 1.33], [8.35, 4.91, 10.82], [6.13, 6.27, 6.6], [3.79, 2.12, 0.36], [5.15, 0.69, 9.54], [10.7, 11.07, 3.29], [4.88, 3.22, 9.42], [3.24, 9.76, 9.51], [7.98, 0.47, 6.1], [2.76, 7.6, 2.93], [0.3, 0.58, 1.01], [2.69, 1.69, 9.21], [9.26, 2.22, 2.37], [0.16, 8.28, 3.05], [6.75, 1.06, 3.97], [4.15, 4.18, 7.25], [0.81, 3.62, 5.61], [5.99, 2.13, 6.83], [5.74, 10.31, 5.46], [2.23, 0.11, 4.35], [6.15, 8.15, 9.71], [1.04, 7.2, 0.51], [10.58, 5.57, 9.72], [7.05, 10.32, 10.13], [4.77, 9.2, 2.9], [10.11, 5.41, 5.01], [10.53, 5.75, 2.28], [10.18, 9.36, 5.53], [9.17, 9.77, 1.76], [9.17, 1.95, 11.13], [7.41, 0.5, 1.35], [0.16, 1.04, 9.5], [9.34, 10.8, 10.63], [1.71, 2.09, 2.65], [5.08, 6.61, 3.57], [2.85, 4.91, 9.5], [3.42, 10.73, 6.59], [1.04, 6.03, 6.66], [4.02, 3.84, 2.95], [0.47, 9.65, 10.21], [8.11, 1.62, 8.65], [5.11, 9.05, 7.66], [3.98, 8.4, 5.26], [4.91, 0.58, 2.24], [8.08, 6.34, 8.7], [6.48, 2.87, 2.26], [1.22, 1.19, 6.49], [3.73, 7.45, 11.15], [7.38, 5.4, 4.47], [7.85, 5.02, 2.21], [1.08, 8.81, 7.06], [2.67, 10.39, 1.68], [9.9, 2.32, 6.63], [9.08, 7.56, 10.71], [8.01, 9.98, 4.07], [6.72, 2.51, 10.92], [4.92, 9.9, 0.36], [1.56, 7.12, 9.04], [5.27, 5.81, 9.26], [5.32, 5.19, 1.0], [0.74, 3.15, 8.19], [3.59, 2.07, 5.67], [10.17, 10.33, 8.1], [1.16, 3.25, 10.79]], "Si": [[4.52, 9.6, 6.22], [4.32, 10.29, 1.8], [4.17, 7.91, 3.7], [4.27, 4.58, 8.83], [6.72, 4.98, 5.86], [0.77, 7.28, 7.62], [7.09, 10.95, 4.93], [4.75, 3.02, 6.27], [6.37, 1.26, 2.42], [0.55, 5.19, 5.34], [2.62, 0.75, 5.8], [10.58, 9.14, 7.08], [1.19, 2.27, 9.49], [0.35, 2.55, 6.73], [9.07, 6.08, 9.97], [4.12, 1.92, 9.96], [10.65, 10.75, 9.6]], "Ta": [[9.65, 0.63, 1.49], [9.07, 5.83, 3.45], [5.38, 6.68, 11.06], [7.62, 1.03, 10.35], [8.0, 2.15, 6.91], [5.07, 9.9, 9.59], [1.38, 0.3, 2.65], [1.15, 6.72, 2.45], [9.76, 9.29, 3.69], [6.79, 7.48, 7.92]]}}, "density": {"method": "The volume that VASP's r²SCAN+rVV10 gave after the learned potential's quench.", "known_error": "It was 4% from the measured density (root mean square) in 45 oxide glasses and dense films.", "g_per_cm3": 5.38}, "thermal_conductivity": {"method": "Calculated by the harmonic theory of Allen and Feldman, in r²SCAN+rVV10 without spin, by our plane-wave PAW DFT code. That relaxed the cell's atoms again at its volume, to 0.003 eV/Å, and found its force constants by perturbation theory, at 500 eV and Γ. They were interpolated to 4×4×4 wavevectors, with the long-ranged forces of the Born charges. A mode's diffusivity sums its couplings to the others by the heat flux, and we gave that sum's delta function a Gaussian's standard deviation of 1.3 meV, which is four spacings of the lower half of the modes. The modes have Bose–Einstein statistics, and the structure is frozen at every temperature. Anharmonicity, the long free paths of sound waves, any electrons' heat and a film's interfaces are left out.", "known_error": "It usually reads low, and it failed its check on films. For about 55 bulk oxide glasses at room temperature, it gave a median 0.8 of the measured value, and 0.65 to 1.1 for eight in ten. About a quarter of those were measured as diffusivities, which we multiplied by our own heat capacities. For 19 oxide and nitride films the median was 0.8 too, but that range was 0.5 to 1.6, and it predicted the changes between one laboratory's films no better than assuming none. In–Zn and In–Ga–Zn oxides read 0.45 to 0.75, and no oxide of Hf or Zr could be checked. Other temperatures are nearly unchecked, and the cold values can be much lower still, as Si₃N₄'s was at 100 K.", "at_300_k_w_per_m_k": 0.653, "along_x_y_and_z_at_300_k_w_per_m_k": [0.639, 0.67, 0.651], "by_temperature_w_per_m_k": {"100 K": 0.348, "150 K": 0.464, "200 K": 0.546, "250 K": 0.607, "300 K": 0.653, "400 K": 0.719, "500 K": 0.76, "600 K": 0.788}}, "dielectric_response": {"method": "Perturbation theory in r²SCAN+rVV10 by our DFT code, on a shifted 2×2×2 mesh, with the ions' part from the harmonic modes at Γ. One soft mode can dominate that part in a cell.", "known_error": "These weren't themselves checked against measurements. In 356 oxide cells both constants were a median 2% above those of a method in VASP, whose static constant erred by about 25% against measured oxides. That one was 1.6 to 1.8 times too high for five of nine films with much La or Zr, and only 0.4 to 0.6 of the four highest measured constants, those of Nb₂O₅, SrTa₂O₆, LaLuO₃ and a bismuth borate.", "electronic_dielectric_constant": 3.23, "static_dielectric_constant": 8.96, "mean_born_charges_e": {"Hf": 4.81, "O": -2.05, "Si": 3.69, "Ta": 5.42}}, "run_times": ["r²SCAN+rVV10 relaxation, perturbation theory with a field and Allen–Feldman sums in our DFT code (104 atoms): 614 s on 16 vCPUs (AMD EPYC)."]}